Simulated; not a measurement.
{"series": "Al(hfac)(CH3)2* (hfac is hexafluoroacetylacetonate, C5HO2F6), on the clean faces of conductors", "what_changes": "the face", "about": "These values are gathered from the members' own records, and the series may have further members that aren't given here. A pair of members is compared in the methods that have both. The methods disagree on it if two put it in opposite orders, each by more than any stated margin, and it's otherwise too close to tell if one is within that margin. Signs are counted likewise. A percentage is null where the mean size is within the margin. Agreement between methods doesn't show that they're right.", "quantities": [{"quantity": "the energy of Al(hfac)(CH3)2(g) → Al(hfac)(CH3)2*, in eV", "methods_and_checks": ["Plane-wave PAW DFT. rev-vdW-DF2 made the structures and vibrations, from starts that learned potentials proposed, and r²SCAN+rVV10, optB88-vdW and RPBE are single points on those structures. optB88-vdW is close kin to rev-vdW-DF2, so their agreement shows little, and RPBE has no dispersion, so it binds large fragments too weakly. A star marks what is adsorbed. Each fragment is alone in its cell on a clean face, where a film that grows is crowded and rough. Energies are electronic, with no zero-point energy unless they say so. Against 9 binding energies of H, O and small molecules on Ru, Rh and Ir, derived from measurements, the mean absolute error was 0.33 eV (29% of the mean size) in rev-vdW-DF2, 0.49 (43%) in r²SCAN+rVV10, 0.33 (29%) in optB88-vdW and 0.29 (25%) in RPBE. In rev-vdW-DF2, all of them were too strong. RPBE's error is mostly that of NH₃ and two alkanes, which it binds too weakly or not at all. In rev-vdW-DF2, 7 differences between them of over 0.2 eV (0.61 on average) were 25% off, and 100% had the right sign. So rev-vdW-DF2 missed our pass mark (0.2 eV and 25%, with differences under 50% off and 85% right in sign). Trends between faces are barely tested. No measured case had a halogen, a precursor or a large ligand, or was on Mo or a compound. In all 26 whole reactions that were checked against tabulated enthalpies (of metal halides, carbonyls and RuO₄), all four methods put the way from the gaseous precursor to the film too far uphill, by a mean 1.6 to 1.9 eV a molecule (47% to 57% of the mean size). Their spread doesn't show this error, and how it's shared among the steps is unknown."], "members": [{"member": "Cu(111)", "rev-vdW-DF2": -0.59, "r²SCAN+rVV10": -0.83, "optB88-vdW": -0.82, "RPBE": 0.41}, {"member": "Rh(100)", "rev-vdW-DF2": -2.75, "r²SCAN+rVV10": -3.62, "optB88-vdW": -2.67, "RPBE": 0.16}, {"member": "Rh(111)", "note": "It is 0.35 eV higher in rev-vdW-DF2 in the lowest pose found with no bond past the usual limit. In DFT 2 of its 6 starts didn't stay whole, and the lowest of those became Al(hfac)(CH3)* + CH3*, so this minimum may be a high and short-lived one, whose energy is no guide to how strongly the face binds it.", "rev-vdW-DF2": -2.6, "r²SCAN+rVV10": -3.4, "optB88-vdW": -2.55, "RPBE": 0.3}, {"member": "Rh(211)", "note": "In DFT 1 of its 5 starts didn't stay whole, and the lowest of those became Al(hfac)(CH3)* + CH3*, so this minimum may be a high and short-lived one, whose energy is no guide to how strongly the face binds it.", "rev-vdW-DF2": -2.69, "r²SCAN+rVV10": -3.46, "optB88-vdW": -2.59, "RPBE": -0.08}, {"member": "Ru(0001)", "note": "In DFT 2 of its 3 starts didn't stay whole, and the lowest of those became Al(hfac)(CH3)* + CH3*, so this minimum may be a high and short-lived one, whose energy is no guide to how strongly the face binds it.", "rev-vdW-DF2": -2.75, "r²SCAN+rVV10": -3.51, "optB88-vdW": -2.74, "RPBE": 0.16}, {"member": "η₂-CuAl(001)", "rev-vdW-DF2": -2.78, "r²SCAN+rVV10": -3.05, "optB88-vdW": -3.06, "RPBE": -0.69}, {"member": "θ-CuAl₂(001)", "rev-vdW-DF2": -2.5, "r²SCAN+rVV10": -2.61, "optB88-vdW": -2.75, "RPBE": -0.61}, {"member": "θ-CuAl₂(101)", "note": "In DFT 1 of its 4 starts didn't stay whole, and the lowest of those became Al(hfac)(CH3)* + CH3*, so this minimum may be a high and short-lived one, whose energy is no guide to how strongly the face binds it.", "rev-vdW-DF2": -1.76, "r²SCAN+rVV10": -2.02, "optB88-vdW": -1.98, "RPBE": 0.28}], "agreement": {"margin": 0.05, "all methods but RPBE": {"on_each_member's_sign": {"agree": 8, "disagree": 0}, "on_each_pair's_order": {"agree": 17, "disagree": 8, "too_close_to_tell": 3}}, "all methods": {"on_each_member's_sign": {"agree": 3, "disagree": 5}, "on_each_pair's_order": {"agree": 15, "disagree": 11, "too_close_to_tell": 2}}, "r²SCAN+rVV10 against rev-vdW-DF2": {"on_each_member's_sign": {"agree": 8, "disagree": 0}, "on_each_pair's_order": {"agree": 22, "disagree": 2, "too_close_to_tell": 4}, "mean_difference": -0.51, "mean_absolute_difference_as_percent_of_the_mean_size": 22.1, "mean_absolute_difference_in_changes_between_members_as_percent_of_their_mean_size": 48.0}, "optB88-vdW against rev-vdW-DF2": {"on_each_member's_sign": {"agree": 8, "disagree": 0}, "on_each_pair's_order": {"agree": 20, "disagree": 3, "too_close_to_tell": 5}, "mean_difference": -0.0925, "mean_absolute_difference_as_percent_of_the_mean_size": 6.6, "mean_absolute_difference_in_changes_between_members_as_percent_of_their_mean_size": 25.5}, "RPBE against rev-vdW-DF2": {"on_each_member's_sign": {"agree": 3, "disagree": 5}, "on_each_pair's_order": {"agree": 18, "disagree": 6, "too_close_to_tell": 4}, "mean_difference": 2.29, "mean_absolute_difference_as_percent_of_the_mean_size": 99.6, "mean_absolute_difference_in_changes_between_members_as_percent_of_their_mean_size": 102.1}}}]}